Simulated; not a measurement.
{"formula": "Rb2TiF8", "space_group": "C2/m", "property": "relaxed structure and formation energy", "method": {"name": "r²SCAN", "program": "dft", "known_error": "On oxides and halides in our tests, it missed measured formation enthalpies by 0.07 eV per atom and volumes by 1% on average. Its competing phases and elements may have used any of our builds. Put on one zero, their energies agreed within 0.13 meV per atom in nine of ten, but about one magnetic run in fifty ended in another state."}, "notes": ["The hull is built from a list of measured and predicted phases of these elements, in the same method. Most of those were relaxed by a learned potential and then loosely by DFT, which in a few left the potential's cell as it was.", "In our tests the cohesive energies of 22 transition metals missed by 0.4 eV per atom on average, and a compound carries its elements' errors in proportion.", "A label such as F1 counts that element's sites, in the structure's order.", "The formation energy is relative to bcc Rb, ω-Ti (lower in r²SCAN than its usual form) and F₂ molecules.", "Our list of phases has no other structure of this formula, so none was compared.", "The gap of a halide in r²SCAN is typically 25 to 35% too narrow, by our tests."], "values": {"formation_energy_eV_per_atom": -2.864, "energy_above_hull_meV_per_atom": 41, "cohesive_energy_eV_per_atom": 4.06, "band_gap_eV": 3.4, "gap_is_direct": false, "least_direct_gap_eV": 3.43, "density_g_per_cm3": 3.12, "volume_Å3_per_atom": 17.94, "magnetic_order": "none", "dimensions_of_bonding": 3, "is_polar": false, "nearest_neighbours_Å": {"F–F": 1.41, "Ti–F": 1.86, "Rb–F": 2.77}, "neighbours": {"Rb": "8 F at 2.77 to 3.45 Å [4 more F at 3.62 to 3.65 Å]", "Ti": "6 F (4 at 1.86 and 2 at 1.89 Å) [TiF₆ octahedron]", "F1": "1 Ti at 1.89 Å and 3 Rb (1 at 2.92 and 2 at 3.13 Å)", "F2": "1 F at 1.41 Å and 1 Rb at 3.45 Å", "F3": "1 Ti at 1.86 Å and 2 Rb at 2.77 and 2.90 Å"}, "shortest_distances_of_other_pairs_Å": {"Rb–Ti": 3.83}, "lowest_mixture_of_other_formulas": [{"formula": "Rb2TiF6", "space_group": "P-3m1", "share_of_atoms": 0.818, "formation_energy_eV_per_atom": -3.539, "structure_is_by_analogy": true}, {"formula": "F2", "space_group": "C2/c", "share_of_atoms": 0.182, "formation_energy_eV_per_atom": -0.048, "structure_is_from": "the Materials Project"}], "energy_above_that_mixture_meV_per_atom": 41}, "structure": {"cell": {"a": 10.697, "b": 5.847, "c": 7.136, "beta": 117.84}, "sites": [["Rb", "4i", 0.2464, 0, 0.7347], ["Ti", "2a", 0, 0, 0], ["F", "4i", 0.1523, 0, 0.2788], ["F", "4i", 0.4785, 0, 0.3902], ["F", "8j", 0.0899, 0.225, 0.9213]], "relaxed_in": "r²SCAN", "before_relaxation": {"source": "a calculated one from the Alexandria database", "space_group": "C2/m", "cell": {"a": 11.107, "b": 6.196, "c": 6.997, "beta": 116.93}, "sites": [["Rb", "4i", 0.2503, 0, 0.7449], ["Ti", "2a", 0, 0, 0], ["F", "4i", 0.142, 0, 0.2867], ["F", "4i", 0.4772, 0, 0.3855], ["F", "8j", 0.0919, 0.2148, 0.9253]]}}, "notes_on_the_results": {"notes": ["DFT reaches this structure both by itself and after a learned potential has taken the relaxation's first steps. No distortion of lower symmetry was looked for, except any that an order of spins or orbitals brings, so the crystal may be unstable against one.", "No moments survive from a start with parallel spins.", "The band gap is indirect, from the zone-boundary point k = (1, 0, 0) to the zone-boundary point k = (0, 0, 0.5). The least direct gap lies at the zone-boundary point k = (1, 0, −0.5). Here k is in the reciprocal axes of the conventional cell."]}, "run_times": {"relaxation_and_ground_state": ["The learned potential PET-MAD, first guess at the structure, which DFT may not use (11 atoms): 10 s on 4 vCPUs (AMD EPYC).", "r²SCAN single point, 2 runs (11 atoms, 48 k-points, spin-polarised): 11 to 28 s each on 4 vCPUs (Intel Xeon).", "r²SCAN relaxation, 3 runs (11 atoms): from 8 s (30 k-points, 6 steps) to 22 s (48 k-points, 10 steps) on 4 vCPUs (Intel Xeon), summing to 39 s.", "r²SCAN relaxation (11 atoms, 192 k-points, 2 steps): 7 s on 16 vCPUs (AMD EPYC).", "r²SCAN single point with band energies, 2 runs (11 atoms, 48 k-points): 8 s (bands at 16 k-points) and 17 s (bands at 87 k-points) on 4 vCPUs (Intel Xeon).", "Together these used 9.4 vCPU-minutes."]}}